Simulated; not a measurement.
{"film": "amorphous In–Ga–Zn oxide (In:Ga:Zn = 2:3:1)", "defect": "one H in an oxygen vacancy", "method": "Plane-wave PAW DFT in VASP 6.6.1, with the potentials In_d, Ga_d_GW, Zn, O and H, at 450 eV, in a periodic amorphous cell of about 72 metal atoms, made self-consistent at the one k-point (¼, ¼, ¼). Each run begins with a rough one in PBEsol, which in a charged cell gives a BRMIX warning, as it starts from neutral atoms. Every run is a single point at a structure that r²SCAN relaxed in our DFT code, in a cell that a learned potential had quenched. A defect's structure is a minimum from a search about one site. It needn't be the lowest there, nor its charge the stable one. The cell has one defect for about 100 O, and a uniform background cancels any charge. Its O are matched to the perfect film's by the least movement, which also names any vacant site, and a distance from the defect is from the nearest of that site and its H. r²SCAN and LAK are meta-GGAs, and HSE06 is a screened hybrid. A shift is a core electron's binding energy, as XPS sees it, less its element's mean in the perfect cell. An initial-state shift has no hole, and is that of the depth of r²SCAN's 1s level, for the metals too. A shift with the hole comes from the cost in total energy of taking an electron from one atom's O 1s, In 3d, Ga 2p or Zn 2p shell and out of the cell, while the valence electrons relax, without spin, and the atoms and the other core electrons are held. That cost less the 1s level's depth is set against its mean over eight O, or two atoms of that metal, drawn at random from the perfect cell, and the difference is added to the initial-state shift. A defect's cell is aligned with the perfect one on the levels of the half of the atoms that lie furthest from the defect. The atoms described are any hydroxyl's O, the nearest metal to any H on metal and, where electrons are trapped, the nearby metal or pair of metals whose spheres gain most s electrons in r²SCAN. Beside an H, those must also match the metals that hold the electrons in our DFT code. If that leaves no O or no metal, the most changed one is added, which is that within 4 Å whose 1s level the defect moves most, up or down. In, Ga and Zn count as bonded to O within 2.65, 2.35 and 2.5 Å, and to H within 2.45, 2.2 and 2.25, and H to O within 1.3.", "film's_making": "The film is modelled by 8 cubic, periodic and stoichiometric cells of 174 atoms, with no surface and no hydrogen of their own. A learned potential cooled each from a melt, at 10 K/ps from 1,900 to 700 K, at no pressure. r²SCAN relaxed the cells to zero pressure, though a cube keeps a shear stress of about 1 GPa, and aged them: it put a vacancy (neutral, and +2) or a proton at each O, or a hydride beside each metal atom, relaxed, undid that and relaxed again, and kept any form that was over 0.04 eV lower with no O–O or metal–metal bond. A wider search can still find lower ones. A sputtered or ALD film isn't made so, and its structure may differ.", "known_errors": "An initial-state shift can have the wrong sign beside a defect: in our first 450 or so defects, r²SCAN's hole added 0.4 to 1.0 eV at a hydroxyl, and took 0.3 to 1.0 eV from a metal with trapped electrons, 0.2 ± 0.1 from a hydride's metal and 0.1 ± 0.2 from an O beside a vacancy. Beside a charged defect that was alone, with no free carriers, the shifts would be roughly 0.2 eV higher for each positive charge and lower for each negative one, which can be 100% of them, and that isn't added. The few drawn atoms leave the zero of the shifts with a hole unsure by about 0.04 eV, or 8% of a shift of 0.5 eV. In five defects' cells, a cutoff of 600 eV or four k-points moved r²SCAN's shifts by at most 0.01 eV, or 2% of their mean size. Between gases, such shifts were within about 5% of those of PySCF with all electrons, though each metal had only two or three gases. No larger cell was tried, and no second code has repeated a film.", "lab_check": "Against hydroxyls' measured O 1s shifts in eight crystalline hydroxides and oxyhydroxides, r²SCAN's were 14% (0.16 eV) off on average, mostly too small, which passes our bar of 25%. LAK's and HSE06's were 12% off. In amorphous InGaZnO₄, ZnGa₂O₄ and ZnAl₂O₄, seven separations of O 1s from a metal's line, less the same in that metal's own oxide, were 92% (0.23 eV) off in r²SCAN, which misses that bar, though the sources themselves scatter by 0.1 to 0.3 eV. The shifts of metal–metal bonds in GaSe and InSe had the right sign and were 33% too small, but are too few for a test. No shift at a vacancy or a hydride was checked.", "series": "XPS shifts: single H atoms in oxygen vacancies in amorphous In–Ga–Zn oxide (In:Ga:Zn = 2:3:1)", "cell": {"name": "cell 5, site 133", "atoms_with_no_defect": "In24 Ga36 Zn12 O102", "side_Å": 12.95, "film's_density_g/cm³": 5.81}, "charge": "−1", "hydrogen_is": "H on metal", "metals_about_the_vacant_site_in_the_perfect_film": "In2GaZn", "atoms_within_4_Å_of_the_defect_or_described_below,_by_their_numbers_in_this_cell,_xyz_in_Å": "the vacant site: -0.56 0.06 0.61; H 173: 0.00 0.00 0.00; Ga 47: 1.49 -0.07 -0.50; O 91: -1.50 -0.38 1.94; In 16: 0.31 -1.44 1.85; Zn 68: -0.72 1.46 2.21; O 95: 2.33 -0.67 1.11; O 143: 0.79 0.39 2.99; O 127: 1.84 1.29 -1.65; O 138: -2.64 -0.39 -1.21; O 81: -0.55 -2.75 0.36; O 137: 1.80 -1.62 -1.53; In 10: -3.43 -0.02 0.73; O 149: -0.12 2.91 1.06; O 105: -2.71 2.08 1.03; O 74: -1.17 2.47 -1.61; Ga 39: 0.62 2.54 -2.17; Ga 46: -1.62 3.24 0.07; O 82: 2.53 2.10 1.27; Ga 51: -2.72 -1.44 2.98; In 5: 0.48 -3.24 -1.44; Ga 26: 2.60 0.75 2.49; In 15: -2.69 1.29 -2.47", "about_this_form": ["A wider search in r²SCAN has since found a lower form at this site and charge.", "In r²SCAN this form's highest filled level lies over the conduction edge or within 0.3 eV of it, so in a larger cell the band may take its electrons.", "Its H is bonded as at charge +1, and metals nearby trap the two further electrons. Except in Ga-rich films with no In, such forms nearly always lie over their site's form at +1 in HSE06, even with the Fermi level at the conduction edge."], "atoms": [{"line": "O 1s of atom 95", "is": "the most changed O within 4 Å", "neighbours_(and_how_many_O_each_metal_has)": "Ga at 1.91 Å (3 O), Ga at 1.99 Å (5 O), Zn at 2.02 Å (4 O), In at 2.29 Å (5 O)", "from_the_defect_Å": 2.67, "in_the_perfect_film": "Ga at 1.88 Å (4 O), Ga at 1.93 Å (5 O), Zn at 2.17 Å (5 O), In at 2.29 Å (6 O)", "moved_from_there_Å": 0.29, "initial-state_shift_in_r²SCAN_eV": -0.13, "of_which_the_change_from_the_perfect_film_eV": 0.49, "shift_with_the_hole_eV": {"r²SCAN": -0.24, "LAK": -0.26, "HSE06": -0.26}}, {"line": "Ga 2p of atom 47", "is": "the nearest metal to an H on metal", "neighbours": "O at 1.82, 1.89 and 1.91 Å; H at 1.57 Å; nearest metal In at 2.96 Å", "from_the_defect_Å": 1.57, "in_the_perfect_film": "O at 1.81, 1.88, 1.89 and 1.89 Å; nearest metal In at 2.91 Å", "moved_from_there_Å": 0.46, "initial-state_shift_in_r²SCAN_eV": -0.21, "of_which_the_change_from_the_perfect_film_eV": 0.29, "shift_with_the_hole_eV": {"r²SCAN": -0.33, "LAK": -0.35, "HSE06": -0.36}}, {"line": "Ga 2p of atom 51", "is": "a metal with a share of the trapped electrons", "neighbours": "O at 1.86, 1.92, 2.01 and 2.35 Å; nearest metal In at 2.76 Å", "from_the_defect_Å": 3.54, "in_the_perfect_film": "O at 1.83, 1.87, 1.96, 2.01 and 2.04 Å; nearest metal Ga at 2.84 Å", "moved_from_there_Å": 0.65, "s_electrons_gained_in_r²SCAN": 0.12, "initial-state_shift_in_r²SCAN_eV": 0.33, "of_which_the_change_from_the_perfect_film_eV": 0.19, "shift_with_the_hole_eV": {"r²SCAN": -0.45, "LAK": -0.5, "HSE06": -0.51}}, {"line": "In 3d of atom 10", "is": "a metal with a share of the trapped electrons", "neighbours": "O at 2.13, 2.23, 2.24, 2.31 and 2.60 Å; nearest metal Ga at 2.76 Å", "from_the_defect_Å": 2.87, "in_the_perfect_film": "O at 2.04, 2.05, 2.09, 2.27 and 2.43 Å; nearest metal Zn at 3.17 Å", "moved_from_there_Å": 0.54, "s_electrons_gained_in_r²SCAN": 0.1, "initial-state_shift_in_r²SCAN_eV": 0.27, "of_which_the_change_from_the_perfect_film_eV": 0.04, "shift_with_the_hole_eV": {"r²SCAN": -0.44, "LAK": -0.46, "HSE06": -0.52}}], "other_atoms_within_4_Å": {"columns": "the atom (and its neighbours), its distance from the defect in Å, its initial-state shift in r²SCAN, and the change in that from the perfect film, in eV", "rows": ["O 91 (In2GaZn, was In2Ga) 1.69 -0.32 -0.21", "In 16 (5 O and 1 H, was 6 O) 2.13 0.15 0.02", "Zn 68 (5 O) 2.13 -0.56 -0.12", "O 143 (InGa2Zn) 2.75 -0.22 -0.23", "O 127 (Ga2) 2.79 -0.46 0.17", "O 138 (In2Ga) 2.81 -0.05 0.09", "O 81 (In3) 2.82 -0.17 0.27", "O 137 (InGaZn) 2.86 -0.03 0.39", "O 149 (InGaZn) 2.92 -0.80 0.19", "O 105 (In2GaZn) 2.98 -0.09 -0.28", "O 74 (InGa2) 3.18 0.35 0.08", "Ga 39 (4 O) 3.40 -0.04 0.16", "Ga 46 (4 O) 3.40 -0.01 -0.03", "O 82 (InGa2) 3.53 -0.35 -0.02", "In 5 (5 O) 3.58 0.27 0.34", "Ga 26 (5 O) 3.68 -0.64 -0.02", "In 15 (5 O) 3.87 -0.11 0.08"]}, "initial-state_shifts_in_r²SCAN_of_the_cell's_101_O": {"mean_change_from_the_perfect_film_of_the_11_within_4_Å_eV": 0.09, "greatest_eV": {"here": 0.8, "at_the_same_sites_in_the_perfect_film": 1.01}, "number_over_+0.8_eV": {"here": 0, "at_the_same_sites_in_the_perfect_film": 2}}, "rough_addition_to_the_shifts_beside_the_defect_if_it_were_alone,_with_no_background_or_free_carriers,_as_a_point_charge_in_the_film's_calculated_static_permittivity_eV": -0.2, "mean_seconds_for_one_hole_on_16_vCPUs,_with_the_last_two_starting_from_r²SCAN's_orbitals": {"the start in PBEsol": 289, "r²SCAN": 433, "LAK": 551, "HSE06": 2958}, "run_times": ["r²SCAN ground state, with core levels and field gradients, in VASP, 2 runs (174 atoms): 662 to 768 s each on 16 vCPUs (AMD EPYC, Intel Xeon).", "single points with a core hole in r²SCAN, then LAK, then HSE06, in VASP, 4 runs (174 atoms): 2,849 to 5,185 s each on 16 vCPUs (AMD EPYC, Intel Xeon).", "LAK ground state, with core levels and field gradients, in VASP (174 atoms): 1,113 s on 16 vCPUs (AMD EPYC).", "HSE06 ground state, with core levels and field gradients, in VASP (174 atoms): 3,630 s on 16 vCPUs (Intel Xeon)."]}